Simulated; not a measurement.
{"property": "binding of a point defect to a dislocation", "host": "Si", "host_structure": "diamond-cubic", "dislocation": "Frank partial of interstitial type", "burgers_vector": "1/3⟨111⟩, 3.14 Å long", "line": "⟨110⟩", "fault_plane": "{111}", "form": "5/7 ring, with every atom fourfold (rings as seen along the line)", "defect": "interstitial Ta", "series": ["Interstitials at the Frank partial of interstitial type in Si, by defect", "Interstitial Ta at the dislocations of Si, by dislocation", "Interstitial Ta at the Frank partial of interstitial type in diamond-cubic elements, by host"], "definition": "The defect's energy in the perfect crystal less that at its best place found at the core, each over the same cell without it, so that a positive value means attraction. The defect is defined by the atoms added and removed, and may take any shape. The main value has the Fermi level at the middle of each method's own gap, and on each side the charge that HSE06 makes stable there, among those found. The cores' own bands keep their filling.", "cell": "A periodic cell of 624 atoms, 15.4 Å long along the line, has two straight dislocations of opposite sign, joined by a ribbon of extrinsic stacking fault. Each lies 19 Å from the nearest other, and the cell was strained to cancel its mean stress, except along the line. One dislocation takes the defect.", "method": "Plane-wave PAW DFT in our DFT code, at 0 K, with no vibrations or spin–orbit coupling. Every run has a cutoff of 330 eV (the middle of its fade, and below the program's default for many elements) and Gaussian smearing of 0.01 eV. r²SCAN relaxed the structures, at its own lattice. The values in HSE06 and a dielectric-dependent r²SCAN hybrid (8.5% exact exchange, which is 1/ε∞ in r²SCAN) are single points on those. Each supercell's energy follows our DFT code's search for lower electronic states, magnetic ones included. The reference is a perfect supercell of 576 atoms with the same length along the line. Forces are under 0.02 eV/Å, at the k-point (¼, ¼, ¼). Charged cells have Kumagai and Oba's correction, with r²SCAN's static permittivity (a mean of 11.7), and the two cells are aligned by the potential at the atoms farthest from the cores. A charge counts only where our own test finds its carriers bound to the defect, and not spread through the cell or along a core. A carrier that only a hybrid's own relaxation would trap is missed.", "search": "At the core the learned potential PET-MAD made 96 relaxations, from unlike hollows and other places and from random leaps. At each charge of the main search another learned potential relaxed 76 starts. In 192 more in all, the interstitial had changed places with a near atom. DFT relaxed 19 structures: the lowest of those, and at other charges its own lowest. The perfect crystal was searched likewise, with 4 in DFT.", "known_errors": "This kind of calculation missed its small check against measurements. In Si, r²SCAN binds neutral O 44% and neutral B 90% more strongly than measured, and neutral Au 53% more weakly, though measurements average over sites. A weaker check of sites, mostly against images of nitride alloys, passed with 9 of 10: in eight cases in GaN, AlN and diamond (four from one experiment) r²SCAN puts the solute on the observed side of the core, as its size alone would, and in GaN it picks the dislocation that gathers more Al, but not the one that gathers more Mg. Binding energies in other hosts, and the charge levels, are unchecked. In 15 repeats, a cell with 1.8 times the atoms changed r²SCAN's binding by 0.025 eV (3%) on average, and by up to 0.08 eV (20%) for a charged dopant in GaAs. In 5, a longer line changed it by 0.016 eV (1%) on average. In 29 random cases, two searches from different seeds, one twice as wide and neither with exchanges of atoms, gave main values within 0.05 eV in 25. For a vacancy and an interstitial in SiC they differed by 0.6 and 0.7 eV (19 and 66%). In 6 cases the energy at some charge differed by over 0.1 eV, so the other charges and the levels are less sure. On 67 bindings in 14 semiconductors, r²SCAN in VASP differed by 0.024 eV (2%) on average, and at most by 0.18 eV (43%), for Cu in InP. That leaves out five in which VASP ended in another spin state, and those in which it gave no value. In 58 tests of r²SCAN, PBEsol and RPBE on small cells, these settings gave forces within 0.5% of those at 600 eV with the default cores.", "charge": {"at_the_core": 0, "in_the_perfect_crystal": 0}, "binding_energy_eV": {"r²SCAN": 1.46, "HSE06": 1.57, "dielectric-dependent r²SCAN hybrid": 1.53}, "agreement": "All find attraction. They span 0.11 eV, or 7% of their mean size.", "by_charge": {"+3": {"r²SCAN at the core": "leaves holes in a band", "r²SCAN in the perfect crystal": "not calculated"}, "+2": {"r²SCAN at the core": "leaves holes in a band", "r²SCAN in the perfect crystal": "10 Si at 2.49–2.79 Å, 3.0 μB"}, "+1": {"r²SCAN at the core": "8 Si at 2.45–3.01 Å, 0.0 μB", "r²SCAN in the perfect crystal": "10 Si at 2.45–2.86 Å, 0.0 μB", "binding_eV": {"r²SCAN": 1.44, "HSE06": 1.47}}, "0": {"r²SCAN at the core": "8 Si at 2.49–2.80 Å, 1.0 μB", "r²SCAN in the perfect crystal": "10 Si at 2.45–2.81 Å, 1.0 μB", "binding_eV": {"r²SCAN": 1.46, "HSE06": 1.57}}, "−1": {"r²SCAN at the core": "8 Si at 2.56–3.11 Å, 0.0 μB, but not stable while the clean core is neutral, so the core itself may hold these carriers", "r²SCAN in the perfect crystal": "10 Si at 2.46–2.77 Å, 0.0 μB"}, "−3": {"r²SCAN at the core": "leaves electrons in a band", "r²SCAN in the perfect crystal": "not calculated"}}, "charge_levels": {"about": "Transitions between the charges that count, in eV above the perfect crystal's valence edge, so with no shallow, hydrogen-like ones. HSE06 has only the charges that r²SCAN makes stable, or nearly so, in or near its gap, at the core or in the crystal. The core's are given only within the window in which the clean core stays neutral, as judged by the clean array's bands and by opening a bond to trap two carriers.", "r²SCAN": {"crystal's_gap": 0.77, "in_the_perfect_crystal": {"+2/+1": 0.13, "+1/0": 0.27, "0/−1": 0.65}, "window": [0.16, 0.42], "at_the_core": {"+1/0": 0.26}, "binding_eV_with_the_Fermi_level_at_the_window's_ends": [1.44, 1.46]}, "HSE06": {"crystal's_gap": 1.15, "in_the_perfect_crystal": {"+2/+1": 0.38, "+1/0": 0.55, "0/−1": 0.98}, "window": [0.19, 0.8], "at_the_core": {"+1/0": 0.46}, "binding_eV_with_the_Fermi_level_at_the_window's_ends": [1.28, 1.57]}}, "by_place": {"about": "r²SCAN's binding at each unlike place that it relaxed, with the charge +1 there and in the perfect crystal.", "columns": ["x from the core's middle (Å)", "y", "the clean site's volume (% over the crystal's)", "nearest atoms", "binding (eV)"], "rows": [[-1.8, 0.9, 3.9, "8 Si at 2.45–3.01 Å", 1.44], [-1.5, -1.0, 1.2, "8 Si at 2.48–2.79 Å", 1.35], [-3.8, 0.8, 5.5, "9 Si at 2.43–2.97 Å", 0.99], [-1.1, -1.1, 1.2, "7 Si at 2.45–2.91 Å", 0.98], [-0.9, -2.3, 3.3, "7 Si at 2.41–2.72 Å", 0.69], [-1.9, 4.4, 1.9, "9 Si at 2.43–2.95 Å", 0.52]]}, "structures_in_r²SCAN": {"about": "Of the main states. Atoms are given in Å from the guest, with z along the line, and at the core y normal to {111}. The crystal's nearest neighbours are 2.36 Å apart. An interstitial's clean site is the six nearest atoms of the clean cell. A Löwdin charge depends on its basis, and suits only a comparison of the two places.", "clean_core": {"period_ang": 3.85, "in_7.70_ang_of_line": {"rings_of_3_4_5_or_7_atoms": {"5": 4, "7": 6}, "atoms_without_their_four_usual_neighbours": {}}, "shortest_and_longest_bonds_ang": {"Si–Si": [2.26, 2.54]}, "least_and_greatest_bond_angle_deg": [86, 133]}, "at_the_core": {"ang_from_the_core's_middle": 1.9, "side": "away from the extra half-plane (stretched)", "clean_site's_Voronoi_volume_percent_over_the_crystal's": 1.2, "electron's_potential_energy_at_the_clean_site_over_the_far_atoms'_eV": -0.12, "nearest_atoms": "8 Si at 2.49–2.80 Å", "host_atoms_that_moved_over_0.3_bonds": 2, "Lowdin_charge_e": 0.36, "moment_added_to_the_cell_muB": 1.0, "guest's_Hirshfeld_moment_muB": 0.5, "atoms": ["Ta 0.00 0.00 0.00", "Si -1.73 1.49 -0.99", "Si -0.41 -0.06 2.50", "Si -0.14 -2.59 0.30", "Si 1.67 0.59 -2.03", "Si 1.76 0.69 1.98", "Si -0.43 -0.34 -2.68", "Si -1.74 1.57 1.49", "Si 2.01 1.95 -0.02", "Si 3.37 -1.02 -1.85", "Si -2.47 -3.10 0.33", "Si -3.74 0.29 -1.49", "Si 3.41 -0.98 2.04", "Si 0.79 -3.71 -1.58"]}, "in_the_perfect_crystal": {"nearest_atoms": "10 Si at 2.45–2.81 Å", "host_atoms_that_moved_over_0.3_bonds": 0, "Lowdin_charge_e": 0.03, "moment_added_to_the_cell_muB": 1.0, "guest's_Hirshfeld_moment_muB": 0.33, "relaxation_volume_from_the_cell's_pressure_ang3": 6.5, "atoms": ["Ta 0.00 0.00 0.00", "Si 1.13 -0.79 2.03", "Si -2.32 -0.80 0.05", "Si -0.03 2.46 0.05", "Si 1.19 -0.84 -2.05", "Si 1.13 1.55 -1.95", "Si -1.09 -1.58 -1.95", "Si 2.24 -1.58 -0.03", "Si -2.29 1.62 0.01", "Si -1.15 -1.62 1.99", "Si 1.14 1.62 1.99"]}}, "run_times": ["r²SCAN relaxation of the host alone in the dipole's cell, with a search for lower electronic states, in our DFT code (624 atoms): 403 s on 32 vCPUs (AMD EPYC).", "a search of a defect's sites and shapes, with the learned potential PET-MAD, 2 runs (576 to 624 atoms): 142 to 275 s each on 16 vCPUs (AMD EPYC, Intel Xeon).", "r²SCAN relaxation of the defect in the dipole's cell, with a search for lower electronic states, in our DFT code, 19 runs (625 atoms): 54 to 211 s each on one H100.", "relaxations with a learned potential, and not DFT, 19 runs (577 to 625 atoms): 5 to 21 s each on one shared H100.", "r²SCAN relaxation of the host after the guest has left, in the dipole's cell, with a search for lower electronic states, in our DFT code, 3 runs (624 atoms): 30 to 42 s each on one H100.", "HSE06 single point of the defect in the dipole's cell, with a search for lower electronic states, in our DFT code, 3 runs (625 atoms): 65 to 73 s each on one H100.", "HSE06 single point of the host alone in the dipole's cell, with a search for lower electronic states, in our DFT code (624 atoms): 51 s on one H200.", "r²SCAN relaxation of carriers that the clean core traps, in the dipole's cell, with a search for lower electronic states, in our DFT code, 2 runs (624 atoms): 420 to 443 s each on 32 vCPUs (AMD EPYC).", "dielectric-dependent r²SCAN hybrid single point of the defect in the dipole's cell, with a search for lower electronic states, in our DFT code (625 atoms): 85 s on one H100.", "dielectric-dependent r²SCAN hybrid single point of the host alone in the dipole's cell, with a search for lower electronic states, in our DFT code (624 atoms): 70 s on one H100.", "r²SCAN relaxation of the host alone in the perfect supercell, with a search for lower electronic states, in our DFT code (576 atoms): 321 s on 32 vCPUs (AMD EPYC).", "r²SCAN relaxation of the defect in the perfect supercell, with a search for lower electronic states, in our DFT code, 4 runs (577 atoms): 45 to 161 s each on one H100.", "HSE06 single point of the defect in the perfect supercell, with a search for lower electronic states, in our DFT code, 4 runs (577 atoms): 57 to 156 s each on one H100.", "HSE06 single point of the host alone in the perfect supercell, with a search for lower electronic states, in our DFT code (576 atoms): 47 s on one H100.", "dielectric-dependent r²SCAN hybrid single point of the defect in the perfect supercell, with a search for lower electronic states, in our DFT code (577 atoms): 93 s on one H100.", "dielectric-dependent r²SCAN hybrid single point of the host alone in the perfect supercell, with a search for lower electronic states, in our DFT code (576 atoms): 56 s on one H200."]}